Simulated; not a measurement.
{"formula": "La2Mn3ZnGe4", "space_group": "P-4m2", "property": "relaxed structure and formation energy", "method": {"name": "r²SCAN", "program": "dft", "known_error": "On magnetic metals in our tests, it missed measured formation enthalpies by 0.08 eV per atom and volumes by 2% on average. Its competing phases and elements may have used any of our builds. Put on one zero, their energies agreed within 0.13 meV per atom in nine of ten, but about one magnetic run in fifty ended in another state."}, "notes": ["A learned potential took the relaxation's first steps, and DFT finished it. No distortion of lower symmetry was looked for, except any that an order of spins or orbitals brings, so the crystal may be unstable against one.", "The hull is built from a list of measured and predicted phases of these elements, in the same method. Most of those were relaxed by a learned potential and then loosely by DFT, which in a few left the potential's cell as it was.", "In our tests the cohesive energies of 22 transition metals missed by 0.4 eV per atom on average, and a compound carries its elements' errors in proportion.", "The states at the Fermi level are averaged over about 0.1 eV.", "A label such as Mn1 counts that element's sites, in the structure's order.", "Our list of phases has no other structure of this formula, so none was compared.", "r²SCAN can give a metal moments that are too large, or that the real one lacks, and can choose the wrong order."], "caution": "Some of these results are doubtful; see the notes after them.", "structure": {"cell": {"a": 4.228, "c": 11.018}, "sites": [["La", "2g", 0, 0.5, 0.251], ["Mn", "1a", 0, 0, 0], ["Mn", "1b", 0.5, 0.5, 0], ["Mn", "1c", 0.5, 0.5, 0.5], ["Zn", "1d", 0, 0, 0.5], ["Ge", "2g", 0, 0.5, 0.6298], ["Ge", "2g", 0, 0.5, 0.8698]], "relaxed_in": "r²SCAN", "before_relaxation": {"source": "a calculated one, made by putting other elements into a structure from the Materials Project or the Crystallography Open Database and relaxing it with the learned potential PET-OMat", "space_group": "P-4m2", "cell": {"a": 4.153, "c": 10.993}, "sites": [["La", "2g", 0, 0.5, 0.245], ["Mn", "1a", 0, 0, 0], ["Mn", "1b", 0.5, 0.5, 0], ["Mn", "1c", 0.5, 0.5, 0.5], ["Zn", "1d", 0, 0, 0.5], ["Ge", "2g", 0, 0.5, 0.6343], ["Ge", "2g", 0, 0.5, 0.8808]]}}, "values": {"formation_energy_eV_per_atom": -0.627, "energy_above_hull_meV_per_atom": 0, "cohesive_energy_eV_per_atom": 4.08, "band_gap_eV": 0.0, "states_at_fermi_level_per_eV_per_atom": 0.26, "unenhanced_sommerfeld_coefficient_mJ_per_K2_per_mol_of_atoms": 0.62, "density_g_per_cm3": 6.73, "volume_Å3_per_atom": 19.69, "magnetic_order": "antiferromagnetic", "kind_of_order_is_decided_in_this_method": true, "net_moment_μB_per_formula_unit": 0.0, "dimensions_of_bonding": 3, "is_polar": false, "nearest_neighbours_Å": {"Mn–Ge": 2.55, "Zn–Ge": 2.55, "La–Ge": 3.26}, "neighbours": {"La": "8 Ge (4 at 3.26 and 4 at 3.27 Å), 6 Mn (2 at 3.46 and 4 at 3.48 Å) and 2 Zn at 3.46 Å", "Mn1 and Mn2": "4 Ge at 2.55 Å, 4 Mn at 2.99 Å and 4 La at 3.48 Å", "Mn3": "4 Ge at 2.55 Å, 4 Zn at 2.99 Å and 4 La at 3.46 Å", "Zn": "4 Ge at 2.55 Å, 4 Mn at 2.99 Å and 4 La at 3.46 Å", "Ge1": "2 Mn at 2.55 Å, 2 Zn at 2.55 Å, 1 Ge at 2.64 Å and 4 La at 3.26 Å", "Ge2": "4 Mn at 2.55 Å, 1 Ge at 2.64 Å and 4 La at 3.27 Å"}, "lowest_mixture_of_other_formulas": [{"formula": "LaMn2Ge2", "space_group": "I4/mmm", "share_of_atoms": 0.75, "formation_energy_eV_per_atom": -0.653, "structure_is_from": "the Materials Project"}, {"formula": "La2Zn6Ge3", "space_group": "P-62m", "share_of_atoms": 0.1, "formation_energy_eV_per_atom": -0.513, "structure_is_from": "the Materials Project"}, {"formula": "La2Zn3Ge6", "space_group": "Cmcm", "share_of_atoms": 0.1, "formation_energy_eV_per_atom": -0.484, "structure_is_from": "the Materials Project"}, {"formula": "La3Zn4Ge4", "space_group": "Immm", "share_of_atoms": 0.05, "formation_energy_eV_per_atom": -0.694, "structure_is_from": "OQMD"}], "energy_above_that_mixture_meV_per_atom": -3}, "notes_on_the_results": {"notes": ["The formation energy is relative to double hcp La, antiferromagnetic δ-Mn (lower in r²SCAN than its usual form), hcp Zn and diamond Ge.", "In its magnetic order, a distortion shifts atoms by up to 0.03 Å, which is averaged out in the structure that is given.", "It has no gap, as the valence and conduction bands overlap, by at least 0.55 eV."]}, "run_times": {"relaxation_and_ground_state": ["The learned potential PET-OMat, first guess at the structure, which DFT may not use (10 atoms): 8 s on 4 vCPUs (AMD EPYC).", "r²SCAN single point, 3 runs (10 atoms, spin-polarised): from 11 s (64 k-points) to 47 s (432 k-points) on 4 vCPUs, summing to 96 s.", "r²SCAN single point (20 atoms, 128 k-points, spin-polarised, light settings): 23 s on 16 vCPUs (AMD EPYC).", "r²SCAN single point (20 atoms, 128 k-points, spin-polarised, light settings): 4 s on one H100 GPU.", "r²SCAN relaxation, 2 runs (10 atoms, spin-polarised): 19 s (196 k-points, 6 steps) and 26 s (432 k-points, 4 steps) on 16 vCPUs.", "r²SCAN single point, 6 runs (10 atoms, spin-polarised, light settings): from 21 s to 25 s (both of those: 196 k-points) on 4 vCPUs (AMD EPYC), summing to 2.2 min.", "r²SCAN single point, 9 runs (20 atoms, spin-polarised): from 16 s (108 k-points, light settings) to 53 s (252 k-points) on 16 vCPUs (AMD EPYC), summing to 3.4 min.", "r²SCAN relaxation (20 atoms, 98 k-points, spin-polarised, 5 steps): 45 s on 16 vCPUs (AMD EPYC).", "r²SCAN single point with band energies, 3 runs (20 atoms, 252 k-points, spin-polarised): from 60 s (bands at 7 k-points) to 2.1 min (bands at 129 k-points) on 16 vCPUs (AMD EPYC), summing to 4.6 min.", "Together these used 2.9 vCPU-hours and 4 s of an H100."]}}